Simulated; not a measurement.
{"formula": "RbSnF5", "space_group": "C2/c", "property": "effective masses", "method": {"name": "r²SCAN without spin–orbit coupling or phonons, as the bare bands' conductivity masses, averaged over each edge's carriers at 300 K", "program": "The DFT code and BoltzTraP2 26.3.1", "known_error": "We have no test on bands as narrow as its holes', whose masses depend strongly on the functional, and whose real carriers often hop as small polarons, while in our tests the electrons' masses of 12 semiconductors were 8% off HSE06's."}, "notes": ["A carrier's mass is the harmonic mean over directions.", "The distance to the next band is the least at one k-point, among the states within 0.1 eV of the edge.", "A density-of-states mass gives the effective density of states at 300 K, and can lie under the conductivity mass where a band isn't parabolic.", "Values are capped at 50 mₑ. A heavier mass is only rough, and the interpolation's noise can make it far too light.", "The remaining notes are on the crystal's structure and ground state.", "The gap of a halide in r²SCAN is typically 25 to 35% too narrow, by our tests."], "structure": {"cell": {"a": 10.136, "b": 7.696, "c": 8.196, "beta": 113.09}, "sites": [["Rb", "4e", 0, 0.474, 0.25], ["Sn", "4a", 0, 0, 0], ["F", "4e", 0, 0.0405, 0.25], ["F", "8f", 0.0099, 0.2515, 0.9775], ["F", "8f", 0.2065, 0.0131, 0.6017]], "relaxed_in": "r²SCAN", "starting_structure": "a calculated one from the Alexandria database"}, "values": {"electron_mass_mₑ": 0.82, "electron_masses_by_direction_mₑ": {"along c": 0.66, "normal to the bc plane": 0.91, "along b": 0.94}, "electron_density_of_states_mass_mₑ": 0.8, "effective_density_of_conduction_states_at_300_K_per_cm3": 1.8e+19, "conduction_bottom_at": "Γ", "distance_to_the_next_conduction_band_eV": 1.99, "hole_mass_mₑ": "over 50", "hole_masses_by_direction_mₑ": {"at 7° from a": 33, "along b": "over 50", "at 7° from the normal to the ab plane": "over 50"}, "hole_density_of_states_mass_mₑ": 29, "effective_density_of_valence_states_at_300_K_per_cm3": 3.8e+21, "valence_top_at": "Γ", "distance_to_the_next_valence_band_eV": 0.0}, "ground_state": {"method": "r²SCAN", "program": "dft", "energy_above_hull_meV_per_atom": 18, "magnetic_order": "none"}, "notes_on_the_results": {"notes": ["Holes, whose edge lies at Γ: 32.9 mₑ at 7° from a, 70 along b and 310 at 7° from the normal to the ab plane, with a harmonic mean of 63. Their density-of-states mass, with all bands and valleys, is 28.6 mₑ. At the edge's own wavevector, the next band lies 0.02 eV lower. Among the states within 0.1 eV of the edge, that vertical distance falls to zero.", "The remaining notes are on the crystal's structure and ground state.", "The crystal lies 18 meV per atom above another structure of this formula, one built by analogy with a form of RbIrF₅, in space group C2/c too but 16% smaller in volume."]}, "run_times": {"this_property": ["r²SCAN single point with band energies, 5 runs (14 atoms, 36 k-points): from 7 s (bands at 57 k-points) to 15 s (bands at 320 k-points) on 16 vCPUs (AMD EPYC), summing to 45 s.", "BoltzTraP2, band interpolation and Boltzmann transport (14 atoms, 9 bands, 348 irreducible k-points): 7 s on 4 vCPUs (Intel Xeon).", "Together these used 12 vCPU-minutes."]}}